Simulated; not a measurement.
{"material": "amorphous Sn₅₃Ga₃₈Zn₉ oxide", "family": "amorphous oxide semiconductors", "design": {"base": "Sn", "second": "Ga", "second_percent": 38, "third": "Zn", "third_percent": 9, "fourth": null, "fourth_percent": 0}, "nominal_atomic_percent": {"Ga": 13.97, "O": 63.24, "Sn": 19.49, "Zn": 3.31}, "method": "One cell of this glass, which learned potentials quenched from the melt and DFT then relaxed. One cell's values scatter about the glass's. Springs kept the hot anions from pairing. So fast a quench leaves more disorder than a real glass has, and the composition may really crystallise or unmix. VASP then calculated the cells in r²SCAN+rVV10 at one k-point, without spin. A cell counts as relaxed if no force is over 0.15 eV/Å. A learned potential proposes how the ions follow a strain or a field, and directions in which it slides are pinned. That can leave one cell's modulus a fifth too high. The moduli are Voigt's averages, an upper bound. Neighbours are counted within 1.32 times the cation's usual distance to its three nearest anions, and their means are over the cations. The mean bond length averages each kind of bond's median. The formation energy is from the elements' crystals and molecules, whose runs had their own cutoff and k-meshes, with no correction. The electrons' responses are plain r²SCAN's. ε∞ is from our DFT code, by perturbation theory on a 3×3×3 mesh, with the cells as VASP had relaxed them. The ions' part of κ is VASP's, with Born charges from a finite field at one k-point. The spectrum is VASP's, of independent electrons on a 3×3×3 mesh, with the empty bands raised by HSE06's shift. Tauc's line is fitted where α is 30,000 to 200,000 per cm, and no gap is given where it ends well below the cells' lowest transitions. The index is at 633 nm, from our DFT code's ε∞, with that spectrum's dispersion.", "check_against_measurements": {"summary": "Against measurements on dense films and bulk glasses of oxides and oxynitrides, this method's mean error, and its root-mean-square error in a change, were: density 1% low and 5% (45 cases); Young's modulus 18% low and 21% (29 cases); index 1% high and 3% (34 cases); dielectric constant κ 3% low and 37% (76 cases); Tauc gap 13% low and 23% (31 cases, and 1 with no value). Over amorphous materials of all sorts, they were 1% high and 2% for 50 bond lengths, and 1% high and 13% for 53 coordination numbers. No formation energy or thermal conductivity was compared. Those cases had ε∞ from VASP's finite field at one k-point, so the index and κ with our DFT code's ε∞ haven't been compared with measurements.", "properties": {"density": {"bar": "met", "least_change_taken_as_resolved": "12%"}, "Young's modulus": {"bar": "missed, with an error in a change of 21% (23% among films), against a bar of 11% and 64% for predicting no change", "least_change_taken_as_resolved": "26%"}, "refractive index": {"bar": "missed, with an error in a change of 4.1% among films, against a bar of 3.5% and 19% for predicting no change", "least_change_taken_as_resolved": "7%"}, "dielectric constant κ": {"bar": "missed, with an error in a change of 37% (45% among films), against a bar of 15% and 90% for predicting no change", "least_change_taken_as_resolved": "57%"}, "mean bond length": {"bar": "missed, with an error in a change of 2.7% among films, against a bar of 2% and 22% for predicting no change", "least_change_taken_as_resolved": "4%"}, "mean coordination number": {"bar": "missed, with an error in a change of 13% (15% among films), against a bar of 10% and 69% for predicting no change", "least_change_taken_as_resolved": "17%"}}}, "atoms_in_the_cell": {"Ga": 14, "O": 62, "Sn": 19, "Zn": 3}, "density_g_per_cm3": 6.201, "youngs_modulus_gpa": 119.711, "mean_coordination": 5.333, "mean_bond_length_angstrom": 2.009, "formation_energy_ev_per_atom": -1.807, "static_dielectric_constant": 14.53, "refractive_index": 2.104, "tauc_gap_ev": 2.244, "bulk_modulus_gpa": 100.308, "shear_modulus_gpa": 46.004, "electronic_dielectric_constant": 4.204, "hse06_gap_between_levels_at_gamma_ev": 1.966, "failures": [], "structure_from_the_learned_potential": {"cubic_cell_side_angstrom": 10.612, "positions_angstrom": {"Ga": [[4.66, 6.804, 1.481], [9.083, 8.659, 1.0], [4.168, 9.844, 0.294], [4.198, 6.836, 9.21], [10.567, 5.447, 5.95], [2.287, 2.078, 10.445], [5.119, 3.161, 0.668], [7.862, 3.578, 5.753], [6.028, 2.03, 3.856], [10.005, 5.542, 2.428], [6.686, 5.174, 3.378], [8.301, 3.217, 1.819], [9.879, 4.072, 9.687], [3.07, 2.168, 2.712]], "O": [[2.663, 9.376, 1.171], [0.206, 7.392, 5.513], [7.327, 1.779, 2.571], [6.14, 5.685, 7.455], [5.691, 9.321, 5.177], [9.307, 2.472, 5.223], [0.837, 4.876, 9.337], [9.238, 4.761, 0.82], [5.529, 2.661, 9.453], [5.492, 6.149, 10.476], [3.871, 4.099, 6.498], [3.143, 6.898, 0.312], [2.143, 3.352, 3.718], [10.187, 10.294, 1.564], [9.232, 2.629, 8.29], [6.786, 6.568, 2.169], [7.113, 8.412, 7.729], [1.554, 8.87, 7.987], [3.148, 0.512, 9.888], [8.71, 10.06, 9.943], [1.218, 5.635, 1.774], [2.782, 2.465, 8.403], [3.462, 5.148, 8.997], [1.125, 8.302, 2.938], [10.55, 8.171, 10.514], [7.44, 0.669, 4.849], [9.354, 10.38, 7.047], [3.007, 0.519, 3.653], [8.156, 8.432, 4.931], [6.719, 2.833, 7.086], [1.819, 1.371, 1.595], [4.845, 1.676, 5.237], [3.082, 6.361, 4.946], [1.414, 0.903, 6.494], [4.848, 2.276, 2.365], [7.755, 7.795, 10.516], [10.42, 10.373, 4.122], [3.896, 7.279, 7.292], [9.843, 2.196, 2.439], [0.426, 0.29, 9.118], [0.6, 3.607, 6.602], [6.426, 3.75, 4.557], [8.723, 5.188, 6.226], [3.275, 3.409, 0.647], [8.503, 4.574, 3.217], [0.465, 2.615, 10.365], [4.096, 0.385, 7.244], [5.866, 10.549, 0.297], [6.634, 4.086, 1.236], [7.954, 9.455, 2.477], [9.628, 7.344, 7.882], [0.336, 5.122, 4.119], [2.555, 9.191, 5.28], [1.377, 5.956, 7.018], [9.372, 7.287, 2.438], [8.348, 2.222, 0.061], [6.097, 6.485, 4.636], [8.216, 5.09, 9.174], [6.786, 0.32, 8.092], [4.23, 5.361, 2.583], [4.753, 8.631, 9.54], [4.936, 8.426, 2.353]], "Sn": [[7.472, 9.888, 6.322], [7.361, 2.088, 8.885], [1.546, 10.213, 2.592], [4.015, 10.443, 5.254], [4.676, 2.416, 7.296], [7.915, 6.466, 7.64], [9.985, 1.009, 0.111], [6.538, 8.281, 3.524], [2.397, 5.316, 3.395], [10.288, 1.692, 6.822], [7.394, 5.823, 0.302], [6.691, 9.364, 9.541], [10.023, 8.362, 4.043], [2.088, 7.674, 6.376], [10.185, 9.045, 8.685], [8.773, 0.598, 3.282], [4.766, 5.926, 6.064], [2.107, 4.304, 7.817], [2.275, 0.182, 8.124]], "Zn": [[2.294, 5.108, 0.073], [1.517, 7.752, 0.928], [0.17, 3.105, 3.94]]}}, "structure_relaxed_by_dft": {"cubic_cell_side_angstrom": 10.578, "positions_angstrom": {"Ga": [[4.664, 6.794, 1.446], [9.042, 8.644, 1.014], [4.19, 9.793, 0.376], [4.191, 6.812, 9.157], [10.535, 5.423, 5.932], [2.28, 2.067, 10.416], [5.107, 3.124, 0.651], [7.842, 3.579, 5.664], [6.0, 1.989, 3.85], [9.956, 5.533, 2.445], [6.539, 5.127, 3.297], [8.271, 3.225, 1.819], [9.844, 4.059, 9.65], [3.059, 2.158, 2.686]], "O": [[2.629, 9.343, 1.178], [0.19, 7.371, 5.52], [7.309, 1.773, 2.554], [6.113, 5.661, 7.436], [5.656, 9.297, 5.145], [9.29, 2.436, 5.165], [0.832, 4.884, 9.294], [9.209, 4.772, 0.822], [5.517, 2.662, 9.405], [5.488, 6.118, 10.408], [3.857, 4.081, 6.463], [3.137, 6.875, 0.301], [2.168, 3.35, 3.721], [10.144, 10.263, 1.58], [9.228, 2.606, 8.245], [6.749, 6.575, 2.14], [7.089, 8.382, 7.707], [1.557, 8.829, 7.976], [3.185, 0.512, 9.898], [8.682, 10.052, 9.912], [1.218, 5.617, 1.761], [2.772, 2.438, 8.382], [3.469, 5.107, 8.959], [1.106, 8.255, 2.947], [10.51, 8.14, 10.491], [7.398, 0.683, 4.845], [9.333, 10.328, 7.017], [2.996, 0.514, 3.64], [8.119, 8.395, 4.938], [6.713, 2.834, 7.035], [1.774, 1.363, 1.596], [4.796, 1.674, 5.233], [3.078, 6.355, 4.912], [1.442, 0.865, 6.489], [4.84, 2.218, 2.336], [7.727, 7.782, 10.475], [10.391, 10.353, 4.136], [3.897, 7.277, 7.258], [9.824, 2.2, 2.409], [0.446, 0.291, 9.118], [0.602, 3.575, 6.565], [6.352, 3.729, 4.529], [8.693, 5.171, 6.196], [3.259, 3.402, 0.67], [8.43, 4.567, 3.229], [0.466, 2.629, 10.33], [4.102, 0.355, 7.244], [5.881, 10.548, 0.319], [6.591, 4.095, 1.26], [7.913, 9.443, 2.494], [9.605, 7.298, 7.887], [0.339, 5.11, 4.099], [2.526, 9.149, 5.234], [1.398, 5.923, 6.981], [9.319, 7.276, 2.446], [8.333, 2.258, 0.048], [6.062, 6.47, 4.606], [8.173, 5.038, 9.131], [6.769, 0.334, 8.056], [4.278, 5.336, 2.584], [4.748, 8.613, 9.532], [4.924, 8.446, 2.289]], "Sn": [[7.432, 9.853, 6.306], [7.355, 2.109, 8.834], [1.532, 10.168, 2.608], [3.978, 10.41, 5.256], [4.673, 2.407, 7.272], [7.888, 6.439, 7.608], [9.96, 1.024, 0.135], [6.508, 8.255, 3.508], [2.408, 5.307, 3.369], [10.273, 1.662, 6.779], [7.384, 5.815, 0.292], [6.669, 9.357, 9.512], [9.978, 8.341, 4.054], [2.076, 7.653, 6.358], [10.155, 9.013, 8.669], [8.751, 0.619, 3.292], [4.75, 5.901, 6.038], [2.102, 4.272, 7.789], [2.296, 0.168, 8.145]], "Zn": [[2.282, 5.09, 0.061], [1.503, 7.711, 0.932], [0.202, 3.087, 3.919]]}}, "run_times": ["r²SCAN response to a field in our DFT code, 4 runs (98 to 101 atoms): 26 to 28 s each on one H100."]}